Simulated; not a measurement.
{"formula": "Zn4O3S", "space_group": "I-42m", "property": "refractive index and optical absorption", "method": {"name": "r²SCAN by independent particles, moved to HSE06's gap, without excitons, local fields, phonons or spin–orbit coupling", "program": "dft", "known_error": "In our tests on 54 crystals with direct gaps over 1.2 eV, it missed the refractive index measured below the gap by 3% on average, while Abbe numbers were about a quarter too high, and absorption near the edge was often only half the measured."}, "notes": ["The onsets share the error of HSE06's gap. In our tests on 150 semiconductors to which it gave 1 to 4 eV, HSE06 missed the measured gap by 0.3 eV on average, and was up to about 1 eV too narrow in ionic ones.", "The remaining notes are on the crystal's structure and ground state.", "The gap of an oxide of Zn, Cd, In or tetravalent Sn in r²SCAN is often half the real one."], "structure": {"cell": {"a": 4.782, "c": 9.38}, "sites": [["Zn", "8i", 0.2231, 0.2231, 0.1367], ["O", "2a", 0, 0, 0], ["O", "4d", 0, 0.5, 0.25], ["S", "2b", 0, 0, 0.5]], "relaxed_in": "r²SCAN", "starting_structure": "a calculated one from the Open Quantum Materials Database"}, "values": {"refractive_index_at_long_wavelengths": 2.1, "electronic_permittivity": 4.42, "refractive_index_at_589_nm": 2.24, "refractive_index_at_589_nm_by_polarisation": {"across c": 2.23, "along c": 2.28}, "birefringence_at_long_wavelengths": 0.026, "birefringence_at_589_nm": 0.049, "abbe_number": null, "onset_of_direct_absorption_at_1_per_μm_eV": 2.36, "onset_above_band_gap_eV": 0.01, "onset_of_direct_absorption_at_10_per_μm_eV": 3.46, "direct_absorption_at_589_nm_per_μm": 0, "efficiency_of_an_ideal_solar_cell_0.5_μm_thick_by_direct_absorption_percent": 15.0}, "ground_state": {"method": "r²SCAN", "program": "dft", "energy_above_hull_meV_per_atom": 68, "magnetic_order": "none"}, "notes_on_the_results": {"notes": ["Every transition is moved up by 1.02 eV, which makes the least direct gap 2.35 eV, as in HSE06. That is also its band gap.", "The transition across r²SCAN's least direct gap, at Γ, is allowed: its Kane energy 2|p|²/m is 5.52 eV, as a mean over polarisations (5.2 across c and 6.2 along c). That is summed over the 3 transitions within about 0.03 eV of the lowest.", "The polarisations' onsets lie close together: their spread, from where one reaches 1 per μm to where all do, is 0.01 eV.", "Up to 9 eV, the mean ε₂, smoothed, has peaks of 3.4 at 6.3 eV and 3.6 at 6.8 eV.", "The mean index rises by 0.1522 from 656 to 486 nm, for an Abbe number of 8.2, which doesn't count, since the crystal absorbs at or near those wavelengths.", "Sunlight (AM1.5G) offers 8.2 mA/cm² above the band gap of 2.35 eV, of which a film 500 nm thick on a mirror, with no reflection at its front, absorbs 8.0. With only the radiative loss of a perfect absorber with that gap, a film's efficiency would be 15.0%."]}, "run_times": {"this_property": ["HSE06 single point with band energies (8 atoms, 147 k-points, bands at 1 k-point): 20 s on 16 vCPUs (AMD EPYC).", "r²SCAN single point with independent-particle optics, 2 runs (8 atoms, 147 k-points): 7 s (1 k-point for the optics, 11 empty bands) and 60 s (24 empty bands) on 4 vCPUs (Intel Xeon).", "Together these used 9.8 vCPU-minutes."]}}